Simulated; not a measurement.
{"material": "amorphous AlYO₃ on GaAs", "family": "amorphous insulators on silicon, germanium and other cubic channels", "design": {"channel": "GaAs", "host": "Al", "guest": "Y", "share": 0.5, "nitrogen": 0}, "what": "one cell of amorphous AlYO₃", "formula": "Al22Y22O66", "method": "Quenched from the melt with the learned potential PET-MAD, which also gave the vibrations, and relaxed with its cell in r²SCAN (our DFT code). The gap with vibrations is from one snapshot, so its difference from the gap at rest is noisy. A gap is at Γ. It passes over one filled level for every 20 anions, and up to as many empty ones that are spread over fewer than ten atoms. The optical permittivity is from r²SCAN in VASP.", "check_against_measurements": {"summary": "This method failed its check, against internal photoemission from one group on 12 channels and photoemission from seven groups on silicon. Between channels, a change in the insulator's conduction edge over the channel's valence edge was 0.68 eV off (root mean square), where 0.5 was allowed and predicting no change gives 0.70. A change of insulator was 0.69 eV off for electrons, against 0.64, and 0.87 for holes, against 0.92. Without silica, both were about twice as far off as predicting no change. Against internal photoemission, the conduction edges of insulators other than silica lay 0.5 eV too low on silicon, on average, and 0.5 eV too high on germanium. Barriers for holes were 0.7 eV too high on average, and Al₂O₃'s and HfO₂'s on silicon 0.9 to 2.3 eV too high. Nine of the alloy channels weren't compared, SiGe among them. The channel's gap, which the barrier for electrons subtracts, is unchecked, as are the density, the permittivity and the bonds.", "properties": {}}, "caveats": ["By our own rule, a cell is partly crystallised if its cations' strongest Bragg peak is over half a perfect crystal's. Glassy ones have 0.15 to 0.4 of it, and some lie between.", "The hybrid's gaps of these glasses can miss those of real films by about 2 eV either way. Silica's is 9.9 eV against a measured 8.9 (Afanas'ev and Stesmans, 2000)."], "quench_ps": 13.8, "partly_crystallised": false, "density_g_cm3": 3.995, "optical_permittivity_zz": 3.149, "gap_ev": {"r2scan": 4.327, "hse06": 5.324, "dielectric_dependent_pbe0": 6.688, "dielectric_dependent_pbe0_with_vibrations": 6.553}, "cations": {"Al": {"anions_around": 4.273, "median_bond_angstrom": 1.773}, "Y": {"anions_around": 6.545, "median_bond_angstrom": 2.32}}, "largest_force_left_ev_angstrom": 0.014, "structure_from_learned_potential": {"lattice_angstrom": [[11.456, 0.0, 0.0], [0.0, 11.456, 0.0], [0.0, 0.0, 11.456]], "sites_fractional": [["Al", 0.2464, 0.2109, 0.8634], ["O", 0.4497, 0.8553, 0.474], ["O", 0.6712, 0.7815, 0.4378], ["Y", 0.9523, 0.9901, 0.1499], ["O", 0.5094, 0.4794, 0.2351], ["Y", 0.6707, 0.5117, 0.0862], ["O", 0.0777, 0.3822, 0.0381], ["O", 0.3133, 0.4874, 0.3855], ["Y", 0.2118, 0.9612, 0.0109], ["O", 0.7511, 0.6086, 0.9376], ["O", 0.0093, 0.6872, 0.8497], ["O", 0.7578, 0.427, 0.6977], ["O", 0.5727, 0.17, 0.7328], ["Y", 0.3916, 0.4955, 0.8602], ["O", 0.2264, 0.7554, 0.5458], ["Al", 0.3536, 0.7904, 0.763], ["Y", 0.9964, 0.9281, 0.7924], ["Y", 0.8314, 0.7535, 0.3015], ["Y", 0.4255, 0.7289, 0.0913], ["O", 0.9601, 0.4409, 0.8171], ["Y", 0.6773, 0.0134, 0.734], ["O", 0.917, 0.2087, 0.4223], ["O", 0.1582, 0.3228, 0.8131], ["Y", 0.625, 0.7265, 0.8598], ["O", 0.4292, 0.2724, 0.4357], ["Al", 0.4855, 0.9432, 0.9619], ["O", 0.7052, 0.2381, 0.2914], ["Al", 0.1544, 0.6887, 0.9052], ["O", 0.8419, 0.4265, 0.1075], ["Y", 0.1402, 0.7198, 0.2037], ["O", 0.0223, 0.9071, 0.987], ["O", 0.5066, 0.7345, 0.2659], ["Y", 0.0306, 0.8874, 0.4718], ["Al", 0.6294, 0.5029, 0.6387], ["Y", 0.8945, 0.5878, 0.6994], ["O", 0.2954, 0.613, 0.1822], ["Al", 0.9848, 0.4595, 0.1385], ["Al", 0.7211, 0.9252, 0.0255], ["O", 0.2077, 0.9622, 0.4374], ["O", 0.3166, 0.1792, 0.7199], ["O", 0.3485, 0.0813, 0.2829], ["O", 0.3773, 0.2969, 0.928], ["Al", 0.0923, 0.2471, 0.1244], ["O", 0.7648, 0.2647, 0.8974], ["O", 0.4748, 0.1562, 0.1096], ["Y", 0.8915, 0.7179, 0.9935], ["Al", 0.8436, 0.3357, 0.7892], ["O", 0.1131, 0.1477, 0.2636], ["O", 0.6447, 0.4376, 0.4958], ["O", 0.5049, 0.5896, 0.9777], ["Al", 0.3505, 0.2437, 0.0736], ["Al", 0.4591, 0.0284, 0.2003], ["O", 0.34, 0.9193, 0.6707], ["Al", 0.8974, 0.111, 0.6301], ["O", 0.9413, 0.4746, 0.5525], ["O", 0.8246, 0.8323, 0.1305], ["Al", 0.5459, 0.8473, 0.359], ["O", 0.768, 0.0477, 0.1106], ["O", 0.1521, 0.2957, 0.4578], ["O", 0.4337, 0.8166, 0.8874], ["O", 0.8579, 0.046, 0.7664], ["Y", 0.4586, 0.2742, 0.6291], ["Al", 0.2103, 0.0319, 0.2995], ["O", 0.2018, 0.5435, 0.9038], ["O", 0.0143, 0.7383, 0.3456], ["O", 0.3305, 0.3441, 0.1837], ["Y", 0.593, 0.5827, 0.3665], ["O", 0.6143, 0.3311, 0.0731], ["Y", 0.0966, 0.3771, 0.6316], ["Al", 0.0463, 0.2523, 0.3574], ["O", 0.5938, 0.8458, 0.6945], ["O", 0.0145, 0.018, 0.6062], ["O", 0.9169, 0.2596, 0.669], ["O", 0.3768, 0.0385, 0.8971], ["O", 0.7017, 0.6448, 0.6684], ["Al", 0.1271, 0.7137, 0.6592], ["O", 0.5169, 0.4355, 0.7241], ["Al", 0.0938, 0.4316, 0.8968], ["Al", 0.3526, 0.4861, 0.2372], ["O", 0.5778, 0.9832, 0.292], ["Al", 0.3039, 0.0352, 0.7602], ["O", 0.1663, 0.0483, 0.8325], ["Al", 0.296, 0.3469, 0.4475], ["O", 0.9895, 0.774, 0.6326], ["O", 0.3855, 0.6455, 0.7367], ["O", 0.8933, 0.9476, 0.3432], ["O", 0.5202, 0.6232, 0.5453], ["Y", 0.7944, 0.2428, 0.0932], ["O", 0.0375, 0.3555, 0.243], ["O", 0.2207, 0.764, 0.0217], ["Y", 0.5289, 0.2865, 0.261], ["O", 0.1407, 0.5644, 0.6533], ["O", 0.7574, 0.0934, 0.5593], ["O", 0.5938, 0.8338, 0.0324], ["O", 0.4005, 0.9294, 0.0975], ["Y", 0.5728, 0.2165, 0.9187], ["O", 0.3016, 0.3954, 0.5975], ["O", 0.2141, 0.1803, 0.0338], ["Al", 0.6094, 0.7464, 0.5812], ["O", 0.7377, 0.5985, 0.252], ["O", 0.1978, 0.7815, 0.7848], ["Al", 0.3112, 0.8837, 0.5195], ["O", 0.9704, 0.167, 0.0842], ["O", 0.7801, 0.8521, 0.8933], ["O", 0.009, 0.6112, 0.1196], ["Y", 0.3298, 0.582, 0.5612], ["O", 0.6153, 0.0246, 0.9279], ["Y", 0.8137, 0.3468, 0.5138], ["Y", 0.7552, 0.0766, 0.3697], ["O", 0.151, 0.9258, 0.2003]]}, "structure_after_r2scan": {"lattice_angstrom": [[11.606, -0.468, -0.528], [-0.468, 11.174, 0.108], [-0.528, 0.108, 11.6]], "sites_fractional": [["Al", 0.2399, 0.215, 0.8633], ["O", 0.4348, 0.8366, 0.4645], ["O", 0.6713, 0.7854, 0.443], ["Y", 0.9717, 0.0012, 0.1578], ["O", 0.4802, 0.4502, 0.2396], ["Y", 0.6768, 0.4958, 0.0844], ["O", 0.0772, 0.3937, 0.0296], ["O", 0.3136, 0.4838, 0.3896], ["Y", 0.2165, 0.969, 0.0149], ["O", 0.7413, 0.6166, 0.9534], ["O", 0.0053, 0.7046, 0.8467], ["O", 0.7535, 0.4048, 0.6838], ["O", 0.5612, 0.1459, 0.7312], ["Y", 0.3736, 0.4885, 0.8273], ["O", 0.2296, 0.7617, 0.5452], ["Al", 0.3567, 0.799, 0.7605], ["Y", 0.0227, 0.9228, 0.7745], ["Y", 0.8396, 0.7487, 0.2998], ["Y", 0.4169, 0.7108, 0.0888], ["O", 0.9583, 0.4332, 0.8092], ["Y", 0.6931, 0.0143, 0.7772], ["O", 0.9023, 0.2226, 0.377], ["O", 0.1576, 0.3284, 0.8085], ["Y", 0.6086, 0.7219, 0.8737], ["O", 0.3795, 0.2546, 0.4651], ["Al", 0.4904, 0.9403, 0.9807], ["O", 0.6642, 0.2368, 0.345], ["Al", 0.1525, 0.6944, 0.8995], ["O", 0.846, 0.4151, 0.1053], ["Y", 0.1438, 0.7258, 0.2029], ["O", 0.0262, 0.9186, 0.984], ["O", 0.4967, 0.7161, 0.2734], ["Y", 0.0425, 0.8992, 0.4678], ["Al", 0.6349, 0.496, 0.6391], ["Y", 0.9073, 0.5807, 0.681], ["O", 0.2801, 0.6053, 0.1834], ["Al", 0.9904, 0.4626, 0.1265], ["Al", 0.7195, 0.9231, 0.052], ["O", 0.2208, 0.9801, 0.4444], ["O", 0.3357, 0.2038, 0.7423], ["O", 0.3686, 0.086, 0.2967], ["O", 0.3706, 0.3116, 0.9383], ["Al", 0.1166, 0.2686, 0.1283], ["O", 0.7845, 0.2121, 0.8609], ["O", 0.4664, 0.177, 0.129], ["Y", 0.8932, 0.7389, 0.9843], ["Al", 0.8466, 0.3167, 0.7688], ["O", 0.1197, 0.1544, 0.2755], ["O", 0.6044, 0.4063, 0.5037], ["O", 0.4885, 0.5834, 0.9718], ["Al", 0.3475, 0.2566, 0.0777], ["Al", 0.4607, 0.0336, 0.2043], ["O", 0.353, 0.9356, 0.6724], ["Al", 0.8977, 0.0949, 0.6201], ["O", 0.9213, 0.4631, 0.537], ["O", 0.8353, 0.8329, 0.1327], ["Al", 0.5407, 0.8366, 0.3651], ["O", 0.7797, 0.0503, 0.1402], ["O", 0.1335, 0.3068, 0.4677], ["O", 0.4359, 0.8195, 0.8909], ["O", 0.8685, 0.0065, 0.7425], ["Y", 0.4752, 0.2799, 0.6322], ["Al", 0.224, 0.0487, 0.3076], ["O", 0.2043, 0.5534, 0.8957], ["O", 0.024, 0.746, 0.3364], ["O", 0.2767, 0.3332, 0.1778], ["Y", 0.5856, 0.5688, 0.3644], ["O", 0.6385, 0.3191, 0.0238], ["Y", 0.0751, 0.3777, 0.6244], ["Al", 0.0412, 0.2637, 0.3455], ["O", 0.6115, 0.8365, 0.7011], ["O", 0.0247, 0.0298, 0.5979], ["O", 0.919, 0.248, 0.6594], ["O", 0.3929, 0.0437, 0.9083], ["O", 0.728, 0.6373, 0.66], ["Al", 0.1342, 0.7147, 0.6485], ["O", 0.5306, 0.4401, 0.7382], ["Al", 0.0954, 0.4329, 0.8885], ["Al", 0.3282, 0.4738, 0.2408], ["O", 0.5742, 0.9747, 0.2935], ["Al", 0.3255, 0.0499, 0.7658], ["O", 0.1849, 0.0523, 0.8232], ["Al", 0.2783, 0.3574, 0.4766], ["O", 0.0024, 0.7783, 0.619], ["O", 0.3913, 0.6594, 0.7228], ["O", 0.9006, 0.9452, 0.345], ["O", 0.5384, 0.6159, 0.5473], ["Y", 0.8042, 0.23, 0.0473], ["O", 0.0601, 0.3741, 0.2372], ["O", 0.219, 0.7697, 0.0218], ["Y", 0.4915, 0.2671, 0.3226], ["O", 0.1105, 0.565, 0.6644], ["O", 0.7664, 0.101, 0.5349], ["O", 0.5886, 0.8281, 0.0544], ["O", 0.4023, 0.9272, 0.1034], ["Y", 0.5351, 0.2092, 0.9069], ["O", 0.3061, 0.4278, 0.6129], ["O", 0.2125, 0.1777, 0.0247], ["Al", 0.6381, 0.7442, 0.5891], ["O", 0.7263, 0.5857, 0.2605], ["O", 0.2045, 0.7852, 0.7791], ["Al", 0.3212, 0.8956, 0.5216], ["O", 0.9846, 0.1784, 0.0875], ["O", 0.7562, 0.8698, 0.9141], ["O", 0.0049, 0.6208, 0.1094], ["Y", 0.3527, 0.6126, 0.54], ["O", 0.6183, 0.0362, 0.9607], ["Y", 0.7854, 0.3155, 0.4968], ["Y", 0.7586, 0.0736, 0.3451], ["O", 0.1648, 0.9391, 0.2019]]}, "run_times": ["r²SCAN and HSE06 on the channel's crystal in our DFT code (8 atoms): 46 s on 16 vCPUs (Intel Xeon).", "melt, quench and vibrations of the glass with PET-MAD, 6 runs (110 atoms): 1,494 to 2,301 s each on 4 vCPUs (AMD EPYC).", "r²SCAN relaxation of the glass in our DFT code, 6 runs (110 atoms): 90 to 662 s each on 16 vCPUs (AMD EPYC, Intel Xeon).", "levels of the glass in our DFT code, once with HSE06 and twice with dielectric-dependent PBE0, 6 runs (110 atoms): 173 to 328 s each on 16 vCPUs (AMD EPYC, Intel Xeon).", "melt and quench of the insulator on the channel with PET-MAD, 10 runs (240 atoms): 968 to 1,513 s each on 16 vCPUs (AMD EPYC, Intel Xeon).", "r²SCAN relaxation of the stack in our DFT code, 10 runs (240 atoms): 226 to 551 s each on 16 vCPUs (Intel Xeon)."]}